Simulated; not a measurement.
{"formula": "Y2Ni4RhSi3", "space_group": "P-4m2", "property": "relaxed structure and formation energy", "method": {"name": "r²SCAN", "program": "dft", "known_error": "On alloys and other crystals with few anions or none in our tests, it missed measured formation enthalpies by 0.05 eV per atom and volumes by 1.5% on average. Its competing phases and elements may have used any of our builds. Put on one zero, their energies agreed within 0.13 meV per atom in nine of ten, but about one magnetic run in fifty ended in another state."}, "notes": ["A learned potential took the relaxation's first steps, and DFT finished it. No distortion of lower symmetry was looked for, except any that an order of spins or orbitals brings, so the crystal may be unstable against one.", "The hull is built from a list of measured and predicted phases of these elements, in the same method. Most of those were relaxed by a learned potential and then loosely by DFT, which in a few left the potential's cell as it was.", "In our tests the cohesive energies of 22 transition metals missed by 0.4 eV per atom on average, and a compound carries its elements' errors in proportion.", "The states at the Fermi level are averaged over about 0.1 eV.", "A label such as Ni1 counts that element's sites, in the structure's order.", "The formation energy is relative to hcp Y (ferromagnetic in r²SCAN, unlike the real metal; the moments lower that metal by about 40 meV per Y atom), ferromagnetic fcc Ni, fcc Rh and diamond Si.", "Our list of phases has no other structure of this formula, so none was compared."], "values": {"formation_energy_eV_per_atom": -0.74, "energy_above_hull_meV_per_atom": 100, "cohesive_energy_eV_per_atom": 5.37, "band_gap_eV": 0.0, "states_at_fermi_level_per_eV_per_atom": 0.76, "unenhanced_sommerfeld_coefficient_mJ_per_K2_per_mol_of_atoms": 1.79, "density_g_per_cm3": 6.66, "volume_Å3_per_atom": 14.95, "magnetic_order": "none", "dimensions_of_bonding": 3, "is_polar": false, "nearest_neighbours_Å": {"Ni–Si": 2.27, "Ni–Rh": 2.41, "Y–Ni": 2.95}, "neighbours": {"Y": "8 Ni (4 at 2.95 and 4 at 3.12 Å), 6 Si (4 at 3.02 and 2 at 3.15 Å) and 2 Rh at 3.15 Å [1 more Si at 3.65 Å]", "Ni1 and Ni2": "4 Si at 2.30 Å, 4 Ni at 2.76 Å and 4 Y at 3.12 Å", "Ni3": "3 Si (1 at 2.27 and 2 at 2.41 Å), 2 Rh at 2.41 Å and 4 Y at 2.95 Å", "Rh": "4 Ni at 2.41 Å, 4 Si at 2.76 Å and 4 Y at 3.15 Å [distorted cuboctahedron]", "Si1": "4 Ni at 2.41 Å, 4 Rh at 2.76 Å and 4 Y at 3.15 Å [distorted cuboctahedron]", "Si2": "5 Ni (1 at 2.27 and 4 at 2.30 Å) and 4 Y at 3.02 Å"}, "shortest_distances_of_other_pairs_Å": {"Si–Si": 3.68, "Y–Y": 3.9, "Rh–Rh": 3.9}, "lowest_mixture_of_other_formulas": [{"formula": "YNi4Si", "space_group": "Cmmm", "share_of_atoms": 0.4, "formation_energy_eV_per_atom": -0.588, "structure_is_from": "the Materials Project"}, {"formula": "Y2NiRh2Si3", "space_group": "Amm2", "share_of_atoms": 0.267, "formation_energy_eV_per_atom": -1.076, "structure_is_by_analogy": true}, {"formula": "YNi2Si2", "space_group": "I4/mmm", "share_of_atoms": 0.25, "formation_energy_eV_per_atom": -0.873, "structure_is_from": "the Materials Project"}, {"formula": "YRh2Si2", "space_group": "I4/mmm", "share_of_atoms": 0.083, "formation_energy_eV_per_atom": -1.194, "structure_is_from": "the Materials Project"}], "energy_above_that_mixture_meV_per_atom": 100}, "structure": {"cell": {"a": 3.903, "c": 9.814}, "sites": [["Y", "2g", 0, 0.5, 0.2482], ["Ni", "1a", 0, 0, 0], ["Ni", "1b", 0.5, 0.5, 0], ["Ni", "2g", 0, 0.5, 0.6449], ["Rh", "1c", 0.5, 0.5, 0.5], ["Si", "1d", 0, 0, 0.5], ["Si", "2g", 0, 0.5, 0.876]], "relaxed_in": "r²SCAN", "before_relaxation": {"source": "a calculated one from the Alexandria database", "space_group": "P-4m2", "cell": {"a": 3.929, "c": 9.903}, "sites": [["Y", "2g", 0, 0.5, 0.2472], ["Ni", "1a", 0, 0, 0], ["Ni", "1b", 0.5, 0.5, 0], ["Ni", "2g", 0, 0.5, 0.6462], ["Rh", "1c", 0.5, 0.5, 0.5], ["Si", "1d", 0, 0, 0.5], ["Si", "2g", 0, 0.5, 0.8764]]}}, "notes_on_the_results": {"notes": ["No lower state came from starting with parallel or opposed spins. The first, coarse run had moments, which died in the relaxation."]}, "run_times": {"relaxation_and_ground_state": ["The learned potential PET-OMat, first guess at the structure, which DFT may not use (10 atoms): 10 s on 4 vCPUs (AMD EPYC).", "r²SCAN single point, 6 runs (10 atoms): from 18 s (256 k-points, light settings) to 76 s (72 k-points, spin-polarised) on 4 vCPUs (Intel Xeon), summing to 4.4 min.", "r²SCAN single point, 3 runs (20 atoms, 128 k-points, spin-polarised, light settings): 28 to 47 s each on 16 vCPUs (Intel Xeon), summing to 1.9 min.", "r²SCAN relaxation, 2 runs (10 atoms, 256 k-points, spin-polarised, 5 steps): 29 to 31 s each on 16 vCPUs (Intel Xeon).", "r²SCAN single point with band energies (10 atoms, 294 k-points, bands at 156 k-points): 14 s on 16 vCPUs (Intel Xeon).", "Together these used 68 vCPU-minutes."]}}